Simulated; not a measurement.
{"series": "Core levels after adsorption of AlCl3 on α-Al₂O₃(0001)", "what_changes": "how the surface is ended", "about": "These values are gathered from the members' own records, and the series may have further members that aren't given here. A pair of members is compared in the methods that have both. The methods disagree on it if two put it in opposite orders, each by more than any stated margin, and it's otherwise too close to tell if one is within that margin. Signs are counted likewise. A percentage is null where the mean size is within the margin. Agreement between methods doesn't show that they're right.", "quantities": [{"quantity": "Al 2p3/2 binding energy from the clean face's vacuum level, in eV", "methods_and_checks": ["Plane-wave PAW DFT in VASP 6.6.1, as the difference of total energies with and without a core hole, corrected on a surface for the hole's periodic images. Each functional takes the same structure, which r²SCAN+rVV10 in our DFT code relaxed, mostly from a learned potential's proposal. Each element's binding energies are tied to one measured line, so the functionals' agreement on their size shows little, and it's their changes between members that test them. The runs have a frozen core, and on our test molecules r²SCAN's 2p shifts of Al, Si, P and S were on average 6 to 7% larger than all-electron PySCF's, by up to 0.6 eV, and some metals' were off by as large a share or more. A small shift whose initial- and final-state parts nearly cancel can be off by a larger one. A member with unlike atoms of an element gives the sort that its note names. Unless the quantity names an element, that atom can be of another element from one member to the next, as the one that binds comes first. Outside metals each face has its own zero, its vacuum level, so a change of binding energy between faces includes that of their potentials, and spectra wouldn't show it as it stands. Members can differ in their site and coverage, and their own records have the known errors."], "members": [{"member": "bare α-Al₂O₃(0001)", "note": "2p3/2 of Al in AlCl3, bonded to 3 Cl, and to 3 O of the surface; its sort is unchecked against measurements", "r²SCAN": 80.69, "HSE06": 80.63, "PBEsol": 80.37}, {"member": "hydroxylated α-Al₂O₃(0001), with 15.3 bridging OH per nm²", "note": "2p3/2 of Al in AlCl3, bonded to 3 Cl, and to 3 O of the surface; its sort is unchecked against measurements", "r²SCAN": 78.7, "HSE06": 78.62, "PBEsol": 78.4}], "agreement": {"margin": 0.1, "all methods": {"on_each_member's_sign": {"agree": 2, "disagree": 0}, "on_each_pair's_order": {"agree": 1, "disagree": 0}}, "HSE06 against r²SCAN": {"on_each_member's_sign": {"agree": 2, "disagree": 0}, "on_each_pair's_order": {"agree": 1, "disagree": 0}, "mean_difference": -0.07, "mean_absolute_difference_as_percent_of_the_mean_size": 0.1, "mean_absolute_difference_in_changes_between_members_as_percent_of_their_mean_size": 1.0}, "PBEsol against r²SCAN": {"on_each_member's_sign": {"agree": 2, "disagree": 0}, "on_each_pair's_order": {"agree": 1, "disagree": 0}, "mean_difference": -0.31, "mean_absolute_difference_as_percent_of_the_mean_size": 0.4, "mean_absolute_difference_in_changes_between_members_as_percent_of_their_mean_size": 1.0}}}, {"quantity": "shift from free AlCl3's Al bonded to 3 Cl, in eV", "methods_and_checks": ["Plane-wave PAW DFT in VASP 6.6.1, as the difference of total energies with and without a core hole, corrected on a surface for the hole's periodic images. Each functional takes the same structure, which r²SCAN+rVV10 in our DFT code relaxed, mostly from a learned potential's proposal. Each element's binding energies are tied to one measured line, so the functionals' agreement on their size shows little, and it's their changes between members that test them. The runs have a frozen core, and on our test molecules r²SCAN's 2p shifts of Al, Si, P and S were on average 6 to 7% larger than all-electron PySCF's, by up to 0.6 eV, and some metals' were off by as large a share or more. A small shift whose initial- and final-state parts nearly cancel can be off by a larger one. A member with unlike atoms of an element gives the sort that its note names. Unless the quantity names an element, that atom can be of another element from one member to the next, as the one that binds comes first. Outside metals each face has its own zero, its vacuum level, so a change of binding energy between faces includes that of their potentials, and spectra wouldn't show it as it stands. Members can differ in their site and coverage, and their own records have the known errors."], "members": [{"member": "bare α-Al₂O₃(0001)", "note": "2p3/2 of Al in AlCl3, bonded to 3 Cl, and to 3 O of the surface; counted from free AlCl3's Al bonded to 3 Cl; its sort is unchecked against measurements", "r²SCAN": -1.95, "HSE06": -2.01, "PBEsol": -2.03}, {"member": "hydroxylated α-Al₂O₃(0001), with 15.3 bridging OH per nm²", "note": "2p3/2 of Al in AlCl3, bonded to 3 Cl, and to 3 O of the surface; counted from free AlCl3's Al bonded to 3 Cl; its sort is unchecked against measurements", "r²SCAN": -3.94, "HSE06": -4.02, "PBEsol": -4.01}], "agreement": {"margin": 0.1, "all methods": {"on_each_member's_sign": {"agree": 2, "disagree": 0}, "on_each_pair's_order": {"agree": 1, "disagree": 0}}, "HSE06 against r²SCAN": {"on_each_member's_sign": {"agree": 2, "disagree": 0}, "on_each_pair's_order": {"agree": 1, "disagree": 0}, "mean_difference": -0.07, "mean_absolute_difference_as_percent_of_the_mean_size": 2.4, "mean_absolute_difference_in_changes_between_members_as_percent_of_their_mean_size": 1.0}, "PBEsol against r²SCAN": {"on_each_member's_sign": {"agree": 2, "disagree": 0}, "on_each_pair's_order": {"agree": 1, "disagree": 0}, "mean_difference": -0.075, "mean_absolute_difference_as_percent_of_the_mean_size": 2.5, "mean_absolute_difference_in_changes_between_members_as_percent_of_their_mean_size": 0.5}}}, {"quantity": "Cl 2p3/2 binding energy from the clean face's vacuum level, in eV", "methods_and_checks": ["Plane-wave PAW DFT in VASP 6.6.1, as the difference of total energies with and without a core hole, corrected on a surface for the hole's periodic images. Each functional takes the same structure, which r²SCAN+rVV10 in our DFT code relaxed, mostly from a learned potential's proposal. Each element's binding energies are tied to one measured line, so the functionals' agreement on their size shows little, and it's their changes between members that test them. The runs have a frozen core, and on our test molecules r²SCAN's 2p shifts of Al, Si, P and S were on average 6 to 7% larger than all-electron PySCF's, by up to 0.6 eV, and some metals' were off by as large a share or more. A small shift whose initial- and final-state parts nearly cancel can be off by a larger one. A member with unlike atoms of an element gives the sort that its note names. Unless the quantity names an element, that atom can be of another element from one member to the next, as the one that binds comes first. Outside metals each face has its own zero, its vacuum level, so a change of binding energy between faces includes that of their potentials, and spectra wouldn't show it as it stands. Members can differ in their site and coverage, and their own records have the known errors."], "members": [{"member": "bare α-Al₂O₃(0001)", "note": "2p3/2 of Cl in AlCl3, bonded to Al, and to Al of the surface; its sort is unchecked against measurements", "r²SCAN": 204.99, "HSE06": 204.96, "PBEsol": 204.99}, {"member": "hydroxylated α-Al₂O₃(0001), with 15.3 bridging OH per nm²", "note": "2p3/2 of Cl in AlCl3, bonded to Al; its sort is unchecked against measurements", "r²SCAN": 201.94, "HSE06": 201.88, "PBEsol": 202.02}], "agreement": {"margin": 0.1, "all methods": {"on_each_member's_sign": {"agree": 2, "disagree": 0}, "on_each_pair's_order": {"agree": 1, "disagree": 0}}, "HSE06 against r²SCAN": {"on_each_member's_sign": {"agree": 2, "disagree": 0}, "on_each_pair's_order": {"agree": 1, "disagree": 0}, "mean_difference": -0.045, "mean_absolute_difference_as_percent_of_the_mean_size": 0.0, "mean_absolute_difference_in_changes_between_members_as_percent_of_their_mean_size": 1.0}, "PBEsol against r²SCAN": {"on_each_member's_sign": {"agree": 2, "disagree": 0}, "on_each_pair's_order": {"agree": 1, "disagree": 0}, "mean_difference": 0.04, "mean_absolute_difference_as_percent_of_the_mean_size": 0.0, "mean_absolute_difference_in_changes_between_members_as_percent_of_their_mean_size": 2.6}}}, {"quantity": "shift from free AlCl3's Cl bonded to Al, in eV", "methods_and_checks": ["Plane-wave PAW DFT in VASP 6.6.1, as the difference of total energies with and without a core hole, corrected on a surface for the hole's periodic images. Each functional takes the same structure, which r²SCAN+rVV10 in our DFT code relaxed, mostly from a learned potential's proposal. Each element's binding energies are tied to one measured line, so the functionals' agreement on their size shows little, and it's their changes between members that test them. The runs have a frozen core, and on our test molecules r²SCAN's 2p shifts of Al, Si, P and S were on average 6 to 7% larger than all-electron PySCF's, by up to 0.6 eV, and some metals' were off by as large a share or more. A small shift whose initial- and final-state parts nearly cancel can be off by a larger one. A member with unlike atoms of an element gives the sort that its note names. Unless the quantity names an element, that atom can be of another element from one member to the next, as the one that binds comes first. Outside metals each face has its own zero, its vacuum level, so a change of binding energy between faces includes that of their potentials, and spectra wouldn't show it as it stands. Members can differ in their site and coverage, and their own records have the known errors."], "members": [{"member": "bare α-Al₂O₃(0001)", "note": "2p3/2 of Cl in AlCl3, bonded to Al, and to Al of the surface; counted from free AlCl3's Cl bonded to Al; its sort is unchecked against measurements", "r²SCAN": -1.44, "HSE06": -1.47, "PBEsol": -1.45}, {"member": "hydroxylated α-Al₂O₃(0001), with 15.3 bridging OH per nm²", "note": "2p3/2 of Cl in AlCl3, bonded to Al; counted from free AlCl3's Cl bonded to Al; its sort is unchecked against measurements", "r²SCAN": -4.49, "HSE06": -4.55, "PBEsol": -4.42}], "agreement": {"margin": 0.1, "all methods": {"on_each_member's_sign": {"agree": 2, "disagree": 0}, "on_each_pair's_order": {"agree": 1, "disagree": 0}}, "HSE06 against r²SCAN": {"on_each_member's_sign": {"agree": 2, "disagree": 0}, "on_each_pair's_order": {"agree": 1, "disagree": 0}, "mean_difference": -0.045, "mean_absolute_difference_as_percent_of_the_mean_size": 1.5, "mean_absolute_difference_in_changes_between_members_as_percent_of_their_mean_size": 1.0}, "PBEsol against r²SCAN": {"on_each_member's_sign": {"agree": 2, "disagree": 0}, "on_each_pair's_order": {"agree": 1, "disagree": 0}, "mean_difference": 0.03, "mean_absolute_difference_as_percent_of_the_mean_size": 1.3, "mean_absolute_difference_in_changes_between_members_as_percent_of_their_mean_size": 2.6}}}, {"quantity": "shift from the substrate's own line, of a surface atom that the species has changed, in eV", "methods_and_checks": ["Plane-wave PAW DFT in VASP 6.6.1, as the difference of total energies with and without a core hole, corrected on a surface for the hole's periodic images. Each functional takes the same structure, which r²SCAN+rVV10 in our DFT code relaxed, mostly from a learned potential's proposal. Each element's binding energies are tied to one measured line, so the functionals' agreement on their size shows little, and it's their changes between members that test them. The runs have a frozen core, and on our test molecules r²SCAN's 2p shifts of Al, Si, P and S were on average 6 to 7% larger than all-electron PySCF's, by up to 0.6 eV, and some metals' were off by as large a share or more. A small shift whose initial- and final-state parts nearly cancel can be off by a larger one. A member with unlike atoms of an element gives the sort that its note names. Unless the quantity names an element, that atom can be of another element from one member to the next, as the one that binds comes first. Outside metals each face has its own zero, its vacuum level, so a change of binding energy between faces includes that of their potentials, and spectra wouldn't show it as it stands. Members can differ in their site and coverage, and their own records have the known errors."], "members": [{"member": "bare α-Al₂O₃(0001)", "note": "1s of surface O bonded to 3 Al, and to Al of the species; its sort is unchecked against measurements", "r²SCAN": 1.19, "HSE06": 1.21, "PBEsol": 1.15}, {"member": "hydroxylated α-Al₂O₃(0001), with 15.3 bridging OH per nm²", "note": "1s of surface O bonded to H and 2 Al, and to Al of the species; its sort is unchecked against measurements", "r²SCAN": 1.99, "HSE06": 2.0, "PBEsol": 1.85}], "agreement": {"margin": 0.1, "all methods": {"on_each_member's_sign": {"agree": 2, "disagree": 0}, "on_each_pair's_order": {"agree": 1, "disagree": 0}}, "HSE06 against r²SCAN": {"on_each_member's_sign": {"agree": 2, "disagree": 0}, "on_each_pair's_order": {"agree": 1, "disagree": 0}, "mean_difference": 0.015, "mean_absolute_difference_as_percent_of_the_mean_size": 0.9, "mean_absolute_difference_in_changes_between_members_as_percent_of_their_mean_size": 1.3}, "PBEsol against r²SCAN": {"on_each_member's_sign": {"agree": 2, "disagree": 0}, "on_each_pair's_order": {"agree": 1, "disagree": 0}, "mean_difference": -0.09, "mean_absolute_difference_as_percent_of_the_mean_size": 5.7, "mean_absolute_difference_in_changes_between_members_as_percent_of_their_mean_size": 12.5}}}]}